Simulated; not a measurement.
{"formula": "Gd6OsO12", "space_group": "R-3", "property": "Mössbauer parameters", "of": {"nucleus": "155Gd"}, "method": {"name": "r²SCAN", "program": "dft", "known_error": "In our tests its isomer shifts missed 17 measured ones by 0.02 mm/s on average, of a range of 0.7."}, "notes": ["The parameters are for atoms at rest. Velocities are for the γ ray of 86.5 keV. The coupling is eQVzz, for the ground level's tabulated quadrupole moment Q of +1270 mb (Stone, IAEA, INDC(NDS)-0833, 2021).", "The isomer shift is against a source in SmPd₃, from the density at the nucleus by a straight line that is fitted to the measured shifts of 17 sites. Thirteen of those sites are in closely related silicides, and none is in an oxide. In our tests on three metals, Vzz was 0.4 to 1.6 times the measured one.", "Spin–orbit coupling is left out, which can move the gradients at and beside Gd and Os. In our tests it moved some heavy elements' by next to nothing, and Bi's in Bi₂Se₃ by over half.", "The gradients are those of the magnetic state, whose order, uneven filling of the orbitals or slight distortion can give a site a gradient or an asymmetry that the structure's symmetry forbids.", "A range runs over a site's atoms, which the magnetic state makes differ.", "The remaining notes are on the crystal's structure and ground state.", "The magnetic orders were compared without spin–orbit coupling, which is strong on Os, and can change which is lowest.", "r²SCAN can choose the wrong magnetic order, or give one to a crystal that really has none."], "caution": "The crystal's structure or ground state is in some doubt; see the notes after the results.", "structure": {"cell": {"a": 9.894, "c": 9.461}, "sites": [["Gd", "18f", 0.0445, 0.2556, 0.6452], ["Os", "3a", 0, 0, 0], ["O", "18f", 0.0343, 0.2246, 0.4017], ["O", "18f", 0.0405, 0.1826, 0.8906]], "relaxed_in": "r²SCAN", "starting_structure": "a guess, made by putting other elements into another crystal's structure, and relaxing or resizing it with learned potentials"}, "values": {"sites": {"Gd": {"isomer_shift_mm_per_s": 0.52, "quadrupole_coupling_mm_per_s": {"from": -11.69, "to": -10.36}, "Vzz_1e21_V_per_m2": {"from": -26.6, "to": -23.5}, "asymmetry": {"from": 0.2, "to": 0.52}, "Vzz_axis": "towards a neighbouring O"}}}, "ground_state": {"method": "r²SCAN", "program": "dft", "energy_above_hull_meV_per_atom": 0, "magnetic_order": "ferrimagnetic", "kind_of_order_is_decided_in_this_method": false}, "notes_on_the_results": {"notes": ["No hyperfine field is given, since in our tests at Eu and Gd its contact part was 3 to 8 times the whole measured field.", "The remaining notes are on the crystal's structure and ground state.", "The magnetic order is undecided, since the lowest states are too close to rank with confidence.", "The gap depends on the order: in r²SCAN and on the same k-points, another state, with opposed spins and no net moment, has a gap that is 0.10 eV wider.", "In its magnetic order, a distortion strains the crystal by up to 0.7% and shifts atoms by up to 0.04 Å, which is averaged out in the structure that is given.", "Without a U, the gap in r²SCAN of a compound with moments on an open d shell can be several times too narrow."]}, "run_times": {"this_property": ["r²SCAN single point with electric field gradients (19 atoms, 432 k-points, spin-polarised): 2.5 min on 16 vCPUs (AMD EPYC)."]}}